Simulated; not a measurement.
{"series": "B as an interstitial at the grain boundaries of MoSi2 (C11b)", "what_changes": "the boundary", "about": "These values are gathered from the members' own records, and the series may have further members that aren't given here. A pair of members is compared in the methods that have both. The methods disagree on it if two put it in opposite orders, each by more than any stated margin, and it's otherwise too close to tell if one is within that margin. Signs are counted likewise. A percentage is null where the mean size is within the margin. Agreement between methods doesn't show that they're right.", "quantities": [{"quantity": "segregation energy, in eV: the guest's lowest form at the boundary less its lowest in the bulk, so negative where it's bound", "methods_and_checks": ["r²SCAN relaxations, from a learned potential's search, with the other methods as single points on those structures, scaled to their own lattices. They're at 0 K, with one guest in a small periodic cell. A guest is kept to its named sort of site, in the bulk too, though it may prefer another. In our tests on 6 cases in conducting compounds, twice the area moved the lowest segregation energy by 0.03 eV on average (3% of the mean size, and at most 0.05 eV), and the change in the work of separation by 0.02 eV on average (2% of the mean size, and at most 0.03 eV). Harder searches on other potentials found a form over 0.05 eV lower, in the bulk or at the boundary, in 1 of 20 random cases, and on the faces in 1 of 20. The wider cells were of NiAl, RuAl and TiN, the searches were in those, ZrN and TaN, and neither had a silicide or an antisite. An added guest in a conducting compound has many forms. The perfect crystal's energy, from which a segregation energy counts, is corrected to a cell of 432 sites, by a method's own change there, or else by that of r²SCAN (or RPBE, for RPBE+D4). In MoSi2 and WSi2 a defect's energy can converge slowly with the cell's size. So a weak binding's sign may differ at a lower coverage. Too few measurements could be compared to pass or fail our segregation energies in conducting compounds. Against the only one, a loosely measured free energy in NiAl, r²SCAN bound the guest too strongly, by 438% of the measured size."], "members": [{"member": "(103)[010] symmetric tilt boundary", "r²SCAN": -0.52, "PBEsol": -0.56, "RPBE": -0.65}, {"member": "(211) twin boundary", "r²SCAN": -1.21, "PBEsol": -1.04, "RPBE": -1.15}, {"member": "(112)[1-10] symmetric tilt boundary", "r²SCAN": -1.34, "PBEsol": -1.48, "RPBE": -1.37}, {"member": "(114)[1-10] symmetric tilt boundary", "r²SCAN": -1.37, "PBEsol": -1.47, "RPBE": -1.38}], "agreement": {"margin": 0.05, "all methods": {"on_each_member's_sign": {"agree": 4, "disagree": 0}, "on_each_pair's_order": {"agree": 5, "disagree": 0, "too_close_to_tell": 1}}, "PBEsol against r²SCAN": {"on_each_member's_sign": {"agree": 4, "disagree": 0}, "on_each_pair's_order": {"agree": 5, "disagree": 0, "too_close_to_tell": 1}, "mean_difference": -0.0275, "mean_absolute_difference_as_percent_of_the_mean_size": 10.1, "mean_absolute_difference_in_changes_between_members_as_percent_of_their_mean_size": 36.9}, "RPBE against r²SCAN": {"on_each_member's_sign": {"agree": 4, "disagree": 0}, "on_each_pair's_order": {"agree": 5, "disagree": 0, "too_close_to_tell": 1}, "mean_difference": -0.0275, "mean_absolute_difference_as_percent_of_the_mean_size": 5.2, "mean_absolute_difference_in_changes_between_members_as_percent_of_their_mean_size": 22.0}}}, {"quantity": "change in the ideal work of separation, in eV for each guest, when the boundary is parted into two free faces, with the guest in its lowest form on or just under either face", "methods_and_checks": ["r²SCAN relaxations, from a learned potential's search, with the other methods as single points on those structures, scaled to their own lattices. They're at 0 K, with one guest in a small periodic cell. A guest is kept to its named sort of site, in the bulk too, though it may prefer another. In our tests on 6 cases in conducting compounds, twice the area moved the lowest segregation energy by 0.03 eV on average (3% of the mean size, and at most 0.05 eV), and the change in the work of separation by 0.02 eV on average (2% of the mean size, and at most 0.03 eV). Harder searches on other potentials found a form over 0.05 eV lower, in the bulk or at the boundary, in 1 of 20 random cases, and on the faces in 1 of 20. The wider cells were of NiAl, RuAl and TiN, the searches were in those, ZrN and TaN, and neither had a silicide or an antisite. An added guest in a conducting compound has many forms. Too few measurements could be compared to pass or fail our changes to cohesion in conducting compounds. r²SCAN had the right sign for 0 of 2 guests that mechanical tests find to strengthen NiAl's boundaries, or for 2 of 2 with the guest left where the cut finds it. No other compound was checked."], "members": [{"member": "(103)[010] symmetric tilt boundary", "r²SCAN": -1.68, "PBEsol": -1.55, "RPBE": -1.48}, {"member": "(211) twin boundary", "r²SCAN": -0.79, "PBEsol": -0.85, "RPBE": -0.74}, {"member": "(112)[1-10] symmetric tilt boundary", "r²SCAN": -0.67, "PBEsol": -0.54, "RPBE": -0.54}, {"member": "(114)[1-10] symmetric tilt boundary", "note": "In r²SCAN, on the faces, the cell without the guest is magnetic, which may be an artefact. So its faces are metastable, and the value of a guest that disturbs them is unsure by up to about 0.4 eV.", "r²SCAN": -0.86, "PBEsol": -0.57, "RPBE": -0.69}], "agreement": {"margin": 0.05, "all methods": {"on_each_member's_sign": {"agree": 4, "disagree": 0}, "on_each_pair's_order": {"agree": 4, "disagree": 1, "too_close_to_tell": 1}}, "PBEsol against r²SCAN": {"on_each_member's_sign": {"agree": 4, "disagree": 0}, "on_each_pair's_order": {"agree": 4, "disagree": 1, "too_close_to_tell": 1}, "mean_difference": 0.122, "mean_absolute_difference_as_percent_of_the_mean_size": 15.2, "mean_absolute_difference_in_changes_between_members_as_percent_of_their_mean_size": 33.9}, "RPBE against r²SCAN": {"on_each_member's_sign": {"agree": 4, "disagree": 0}, "on_each_pair's_order": {"agree": 5, "disagree": 0, "too_close_to_tell": 1}, "mean_difference": 0.138, "mean_absolute_difference_as_percent_of_the_mean_size": 13.8, "mean_absolute_difference_in_changes_between_members_as_percent_of_their_mean_size": 15.8}}}]}